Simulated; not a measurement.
{"formula": "AgIn2AsS2", "space_group": "I-4m2", "property": "point defect", "of": {"defect": "S vacancy"}, "method": {"name": "HSE06 supercell at one k-point, with the atoms held where r²SCAN+rVV10 left them after a search in PBEsol, and corrected for its size", "program": "VASP 6.6.1, with our DFT code for the band gap and the permittivities, our DFT code for the step to the valence-band top, and pydefect 0.10.1 for the correction", "known_error": "Seven anion vacancies' levels were 0.5 eV from measured ones on average. Any check of this hybrid's levels against measurement, here or in the notes, used r²SCAN's step from the supercell's highest filled level to the valence-band top. None was repeated with the hybrid's own step, which is used here. That step is calculated in our DFT code, and is taken to be the same in VASP."}, "notes": ["The remaining notes are on the crystal's structure and ground state.", "r²SCAN+rVV10 puts Cu's and Ag's filled d levels too high, so such a compound's gap is typically 0.6 to 1.1 eV too narrow, and can close."], "caution": "Some of these results are doubtful; see the notes after them.", "structure": {"cell": {"a": 4.153, "c": 17.762}, "sites": [["Ag", "2a", 0, 0, 0], ["In", "4e", 0, 0, 0.3378], ["As", "2c", 0, 0.5, 0.25], ["S", "4f", 0, 0.5, 0.5826]], "relaxed_in": "r²SCAN+rVV10", "starting_structure": "a calculated one, made by putting other elements into a structure from the Materials Project or the Crystallography Open Database and relaxing it with the learned potential PET-OMat"}, "values": {"host_band_gap_eV": 0.8, "stable_charges": [2, 0], "transition_levels": [{"charges": "+2/0", "above_valence_band_eV": 0.35, "below_conduction_band_eV": 0.45}]}, "ground_state": {"method": "r²SCAN+rVV10", "program": "our DFT code", "energy_above_hull_meV_per_atom": 54, "magnetic_order": "none"}, "notes_on_the_results": {"notes": ["Charges from +2 to −2 were calculated, in a supercell of 54 atoms whose images lie 12.5 Å apart. There, at one mean-value k-point, away from Γ, VASP relaxed 13 defect structures with PBEsol, and then, with r²SCAN+rVV10, the best at each charge that the defect held. A relaxation stops, often at its first step in the second functional, once it is predicted to gain under 4 meV more in the first or 8 meV in the second, and that gain is counted. One that runs out of steps may have up to 50 meV left. The size correction (after Kumagai and Oba) uses a static permittivity of 9.9 to 12.2 by axis, from our DFT code's perturbation theory with r²SCAN. That functional gives this crystal a direct gap of only 0.28 eV, so the permittivity is a rough one, from a coarse k-mesh that avoids the points of high symmetry.", "VASP then ran HSE06 on five of the defect's structures and on the perfect cell, with the atoms held. Those are the states that were stable in r²SCAN or might become so, and the hybrid hasn't tested any other charge. The valence-band top is the perfect cell's highest level, moved by HSE06's own step from its k-point to the true top, and the gap of 0.8 eV is HSE06's by our DFT code. The step from the perfect cell's highest filled level to the valence-band top is 0.24 eV, by two HSE06 runs in our DFT code on r²SCAN+rVV10's structures: the perfect supercell at its one k-point, and the crystal's own cell on a k-mesh. Having only one k-point shifts that level, usually downwards through the exact exchange, and counting the step from it cancels that error.", "As the Fermi level rises through the gap, the defect's charge goes from +2 to 0. (+2/0) lies 0.35 eV above the valence-band top and 0.45 eV below the conduction-band bottom. It takes more than one electron at once (negative U), and there the charge +1 lies 0.24 eV higher. No negative state was found to be stable in the gap (though the crossing (0/−1) lies only 0.12 eV inside the conduction band).", "Counting from the valence-band top, the study from r²SCAN+rVV10's energies, in the same gap, has (+2/0) at 0.05 eV. Not all of that study's levels are settled.", "At a charge of +2, its 2 nearest In (at first 2.51 Å away) move about 0.6 Å outwards, and its 2 nearest Ag (at first 2.54 Å away) move about 0.65 Å outwards. At a charge of 0, its 2 nearest In (at first 2.51 Å away) move about 0.3 Å inwards, and its 2 nearest Ag (at first 2.54 Å away) move about 0.85 Å inwards."]}, "run_times": {"this_property": ["Our DFT code, r²SCAN single point, 2 runs (6 atoms): 6 s (64 k-points) and 10 s (243 k-points) on 4 vCPUs (Intel Xeon).", "Our DFT code, r²SCAN single point with band energies, 3 runs (6 atoms, 144 k-points): from 9 s (bands at 3 k-points) to 32 s (bands at 87 k-points) on 4 vCPUs, summing to 57 s.", "Our DFT code, HSE06 single point, 2 runs (6 atoms, 147 k-points): 35 to 60 s each on 16 vCPUs (AMD EPYC).", "Our DFT code, HSE06 single point with band energies (6 atoms, 147 k-points, bands at 3 k-points): 84 s on 16 vCPUs (AMD EPYC).", "Our DFT code, r²SCAN single point with band energies (6 atoms, 147 k-points, bands at 4 k-points): 7 s on 4 vCPUs (AMD EPYC).", "Our DFT code, r²SCAN DFPT permittivity and Born charges with their ground state (6 atoms, 64 k-points): 3.4 min on 4 vCPUs (AMD EPYC).", "Our DFT code, r²SCAN DFPT Γ-point phonons with their ground state (6 atoms, 64 k-points): 12 min on 4 vCPUs (AMD EPYC).", "pydefect, finite-size charge corrections, 18 runs: 2 to 3 s each on 4 vCPUs, summing to 38 s.", "Our DFT code, HSE06 single point of the perfect supercell for the step to the valence-band top (54 atoms, 1 k-point): 31 s on 16 vCPUs (Intel Xeon).", "Our DFT code, HSE06 single point with band edges for the step to the valence-band top (6 atoms, 108 k-points): 20 s on 16 vCPUs (Intel Xeon).", "Its runs, timed or not, include those on the perfect crystal, and the semilocal search for the defect's structures."]}}